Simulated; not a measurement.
{"formula": "LaCoTeO6", "space_group": "P312", "property": "refractive index and optical absorption", "method": {"name": "r²SCAN+U by independent particles, moved to HSE06's gap, without excitons, local fields, phonons or spin–orbit coupling", "program": "dft"}, "notes": ["The onsets share the error of HSE06's gap. In our tests on eight compounds of Cr, Fe, Co or Ni without moments, HSE06's gap was always wider than the measured one, by 0.5 to 2.3 eV, about as much as it lay above plain r²SCAN's.", "Coordinates of k are in the reciprocal axes of the conventional cell.", "The remaining notes are on the crystal's structure and ground state.", "In a compound of low-spin Fe, Co or Ni without moments, the gap in r²SCAN+U can be too wide as well as too narrow."], "caution": "Some of these results are doubtful; see the notes after them.", "structure": {"cell": {"a": 5.055, "c": 5.265}, "sites": [["La", "1a", 0, 0, 0], ["Co", "1d", "1/3", "2/3", 0.5], ["Te", "1f", "2/3", "1/3", 0.5], ["O", "6l", 0.0017, 0.3734, 0.7042]], "relaxed_in": "r²SCAN+U (U = 2.3 eV on Co)", "starting_structure": "a calculated one from the Alexandria database"}, "values": {"refractive_index_at_long_wavelengths": 1.99, "electronic_permittivity": 3.96, "refractive_index_at_589_nm": 2.03, "refractive_index_at_589_nm_by_polarisation": {"across c": 2.05, "along c": 1.99}, "birefringence_at_long_wavelengths": 0.055, "birefringence_at_589_nm": 0.064, "abbe_number": 32, "onset_of_direct_absorption_at_1_per_μm_eV": 4.62, "onset_above_band_gap_eV": 0.13, "onset_of_direct_absorption_at_10_per_μm_eV": 4.83, "direct_absorption_at_589_nm_per_μm": 0, "efficiency_of_an_ideal_solar_cell_0.5_μm_thick_by_direct_absorption_percent": 0.0}, "ground_state": {"method": "r²SCAN+U", "program": "dft", "energy_above_hull_meV_per_atom": 0, "magnetic_order": "none"}, "notes_on_the_results": {"notes": ["The shift to HSE06's gap, of 1.37 eV, is probably set by d or f levels. It would then be false for the other transitions, and this spectrum far from the real one.", "Every transition is moved up by 1.37 eV, which makes the least direct gap 4.49 eV, as in HSE06. That is also its band gap.", "The transition across r²SCAN+U's least direct gap, at a point near k = (0.33, 0.33, 0.02), is weak: its Kane energy 2|p|²/m is 0.05 eV, as a mean over polarisations (0.00 across c and 0.15 along c). The first transition at that point whose mean Kane energy is 1 eV or more lies 2.61 eV higher.", "Some polarisation reaches 1 per μm at 4.52 eV, and at 4.67 eV all of them do, a spread of 0.16 eV. By axis, it is first reached at 4.67 eV across c and 4.52 eV along c.", "Up to 11 eV, the mean ε₂, smoothed, has peaks of 1.8 at 5.0 eV, 4.1 at 5.9 eV, 5.2 at 7.8 eV and 3.9 at 8.6 eV.", "If p, d or f levels of Te form a band edge, spin–orbit coupling mixes them, which can brighten a weak or forbidden transition, though not one that parity forbids, and can shrink the spread between polarisations. r²SCAN+U misplaces the f levels of La, so the transitions from or to them are unreliable.", "If this gap lies between the filled and the empty d levels of Co, HSE06 may overstate it, since in pyrite it sets such levels over 1 eV farther apart than GW does (Zhang and Jiang, 2021, Front. Chem. 9, 747972). The onsets would then be too high, and the index too low."], "on_the_method": {"known_error": "In our test on pyrite, in which so large a shift was set by d levels, this method put the edge of absorption over 1 eV too high."}}, "run_times": {"this_property": ["HSE06 single point with band energies (9 atoms, 4×4×4 k-mesh, bands at 2 k-points): 13 s on 16 vCPUs (AMD EPYC).", "r²SCAN+U single point with independent-particle optics, 2 runs (9 atoms, 448 k-points): 38 s (1 k-point for the optics, 32 empty bands) and 6.3 min (44 empty bands) on 4 vCPUs (AMD EPYC).", "Together these used 31 vCPU-minutes."]}}